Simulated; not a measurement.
{"formula": "Na4CoAuO5", "space_group": "Cmcm", "property": "electronic permittivity and Born charges", "method": {"name": "HSE06 perturbation theory, with the ions held, on the structure from r²SCAN+U (U = 2.3 eV on Co), in its magnetic order", "program": "dft", "known_error": "In our tests of HSE06 on 15 magnetic insulators, beside four in which it gave no value or didn't finish, the electronic permittivity was typically 6% from the measured one, and no crystal's mean error was much over 10%, except in two compounds of Eu, whose values were 20 and 51% too high."}, "notes": ["The indices and the reflectance, at normal incidence, hold well below the gap and above the vibrations, and the polarisability is by Clausius and Mossotti's relation. A single permittivity is a mean over directions, and the single index and the reflectance follow from the mean electronic permittivity. The principal indices are listed lowest first, and the birefringence is their spread.", "Tensors have x along a and y in the plane of a and b, and a Born tensor is that of the atom at its site's listed position, with a row for each direction of the field. An element's sites are numbered in the structure's order.", "The structure's stability wasn't tested in HSE06.", "The values leave out spin–orbit coupling.", "The remaining notes are on the crystal's structure and ground state.", "In our tests on oxides, the gap in r²SCAN with a U missed measured ones by 0.5 eV on average, and was about as often too wide as too narrow.", "r²SCAN+U can choose the wrong magnetic order, or give one to a crystal that really has none."], "structure": {"cell": {"a": 9.44, "b": 5.772, "c": 10.445}, "sites": [["Na", "8e", 0.3298, 0, 0], ["Na", "8g", 0.1857, 0.1741, 0.25], ["Co", "4c", 0, 0.7287, 0.25], ["Au", "4a", 0, 0, 0], ["O", "4c", 0, 0.4256, 0.25], ["O", "16h", 0.1399, 0.1529, 0.6169]], "relaxed_in": "r²SCAN+U (U = 2.3 eV on Co)", "starting_structure": "a measured one from the Crystallography Open Database"}, "values": {"electronic_permittivity": 3.45, "refractive_index": 1.86, "principal_refractive_indices": [1.752, 1.824, 1.989], "birefringence": 0.236, "reflectance_below_the_gap": 0.09, "electronic_polarisability_Å3_per_formula_unit": 15.3, "electronic_permittivity_tensor": [[3.07, 0, 0], [0, 3.33, 0], [0, 0, 3.95]], "born_charges_e": [{"site": "Na1", "mean": 1.07, "tensor": [[1.2, 0, 0], [0, 1.09, 0.38], [0, 0.02, 0.93]]}, {"site": "Na2", "mean": 1.17, "tensor": [[1.23, 0.28, 0], [0.08, 1.12, 0], [0, 0, 1.16]]}, {"site": "Co", "mean": 2.38, "tensor": [[1.33, 0, 0], [0, 2.43, 0], [0, 0, 3.37]]}, {"site": "Au", "mean": 1.51, "tensor": [[1.58, 0, 0], [0, 0.69, -1.19], [0, -1.72, 2.25]]}, {"site": "O1", "mean": -1.81, "tensor": [[-1.2, 0, 0], [0, -2.79, 0], [0, 0, -1.45]]}, {"site": "O2", "mean": -1.64, "tensor": [[-1.64, -0.24, -0.14], [-0.11, -1.19, -0.38], [-0.29, -0.76, -2.09]]}]}, "ground_state": {"method": "r²SCAN+U", "program": "dft", "energy_above_hull_meV_per_atom": 12, "magnetic_order": "antiferromagnetic"}, "run_times": {"this_property": ["HSE06 single point (22 atoms, 18 k-points, spin-polarised): 4.8 min on 16 vCPUs (Intel Xeon).", "HSE06 DFPT permittivity and Born charges with their ground state (22 atoms, 18 k-points, further k-points of its own for the field's response, spin-polarised): 7.9 min on 32 vCPUs (Intel Xeon).", "Together these used 5.5 vCPU-hours."]}}